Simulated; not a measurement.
{"formula": "YAg3Ti4O12", "space_group": "Im-3", "property": "Bader charges", "method": {"name": "r²SCAN, with Bader's analysis of the density", "program": "our DFT code", "known_error": "In our tests on over 100 crystals, our DFT code's and VASP's mean charges of an element differed by 0.01 e in the median, and by about 0.3 e at most, in perchlorates, where our DFT code's match a calculation with all the electrons."}, "notes": ["A Bader charge is not an oxidation state: in a salt it's usually smaller, and in an alloy it also counts how the atoms share the space.", "Our own script averages the atoms' charges, and gives any maximum of the density on a bond between two like atoms of a non-metal or metalloid to those atoms.", "Electrons between the atoms, as in an electride, count as an atom's unless the density has a maximum there.", "The remaining notes are on the crystal's structure and ground state.", "Without a U, r²SCAN can turn an insulating oxide or halide with moments into a metal.", "r²SCAN can give a metal moments that are too large, or that the real one lacks, and can choose the wrong order."], "structure": {"cell": {"a": 7.594}, "sites": [["Ag", "6b", 0, 0.5, 0.5], ["Y", "2a", 0, 0, 0], ["Ti", "8c", 0.25, 0.25, 0.25], ["O", "24g", 0, 0.1917, 0.2805]], "relaxed_in": "r²SCAN", "starting_structure": "a calculated one from the Open Quantum Materials Database"}, "values": {"mean_charges_e": {"Ag": 0.93, "Y": 2.27, "Ti": 2.35, "O": -1.2}, "mean_basin_volumes_Å3": {"Ag": 14.8, "Y": 12.2, "Ti": 6.8, "O": 11.3}}, "ground_state": {"method": "r²SCAN", "program": "our DFT code", "energy_above_hull_meV_per_atom": 44, "magnetic_order": "ferromagnetic"}, "notes_on_the_results": {"notes": ["The remaining notes are on the crystal's structure and ground state.", "The ground state's Fermi level lies about 0.4 eV below a gap of about 0.8 eV, with 2 holes between them for every 20 atoms."]}, "run_times": {"this_property": ["Our DFT code, r²SCAN single point with Bader charges (20 atoms, 8×8×8 k-mesh, spin-polarised): 22 s on 16 vCPUs (AMD EPYC)."]}}